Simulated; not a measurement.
{"formula": "Zr4PdZn", "space_group": "P4/mmm", "property": "electric field gradients and quadrupole couplings", "method": {"name": "r²SCAN", "program": "our DFT code", "known_error": "In our tests on 74 crystals, 83 quadrupole couplings of various elements lay typically 10% from the measured ones, and within 25% four times in five, though small ones can be far off."}, "notes": ["The gradients are for atoms at rest. Vzz is the tensor's principal value of largest size. A coupling is the size of eQVzz/h, for the isotope's tabulated quadrupole moment Q (Stone, IAEA, INDC(NDS)-0833, 2021). A site's number counts its element's sites in the structure's order.", "The gradient at Pd is what is left of large parts that cancel. In our repeats of gradients over 0.3 × 10²¹ V/m² that passed our other checks, our DFT code's and VASP's sizes differed by over a quarter at 3 of 36 sites of Pd and 12 of 55 of Pt."], "caution": "Some of these results are doubtful; see the notes after them.", "structure": {"cell": {"a": 3.312, "c": 11.019}, "sites": [["Zr", "2g", 0, 0, 0.3439], ["Zr", "2h", 0.5, 0.5, 0.1565], ["Pd", "1a", 0, 0, 0], ["Zn", "1d", 0.5, 0.5, 0.5]], "relaxed_in": "r²SCAN", "starting_structure": "a guess, made by putting other elements into another crystal's structure, and relaxing or resizing it with learned potentials"}, "values": {"sites": {"Zr1": {"Vzz_1e21_V_per_m2": 2.56, "asymmetry": 0.0, "isotope": "91Zr", "quadrupole_coupling_size_MHz": 10.9, "highest_NQR_line_MHz": 3.27}, "Zr2": {"Vzz_1e21_V_per_m2": 1.2, "asymmetry": 0.0, "isotope": "91Zr", "quadrupole_coupling_size_MHz": 5.1, "highest_NQR_line_MHz": 1.53}, "Pd": {"Vzz_1e21_V_per_m2": -6.88, "asymmetry": 0.0, "isotope": "105Pd", "quadrupole_coupling_size_MHz": 110, "highest_NQR_line_MHz": 32.9}, "Zn": {"Vzz_1e21_V_per_m2": -1.22, "asymmetry": 0.0, "Vzz_axis": "along c", "isotope": "67Zn", "quadrupole_coupling_size_MHz": 3.59, "highest_NQR_line_MHz": 1.08}}}, "ground_state": {"method": "r²SCAN", "program": "our DFT code", "energy_above_hull_meV_per_atom": 0, "magnetic_order": "none"}, "notes_on_the_results": {"notes": ["At Zr1, Zr2 and Pd, a coarser mesh of k-points may change the gradient by up to a quarter, or by 0.04 × 10²¹ V/m² where it is small."]}, "run_times": {"this_property": ["Our DFT code, r²SCAN single point with electric field gradients (6 atoms, 3,240 k-points): 10 s on 16 vCPUs (AMD EPYC).", "Our DFT code, r²SCAN single point with electric field gradients (6 atoms, 1,536 k-points): 22 s on 4 vCPUs (AMD EPYC).", "Together these used 4.1 vCPU-minutes."]}}